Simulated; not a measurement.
{"material": "monolayer phosphorene on ZrSiS", "family": "contacts to monolayer semiconductors", "design": {"channel": "phosphorene", "contact": "ZrSiS", "face": null}, "system": "monolayer phosphorene on ZrSiS", "channel": "phosphorene", "contact": "ZrSiS", "contact_structure": "ZrSiS type", "contact_face": "(001)", "method": "One unstrained sheet on a slab of the contact, relaxed in r²SCAN+rVV10 by our DFT code, with 0.1 eV of Gaussian smearing, from a structure that the learned potential PET-MAD had chosen and relaxed. The free sheet's HSE06 band edges, with spin–orbit shifts from r²SCAN in VASP, are placed by the electrostatic potential at the sheet's innermost atoms. The values are the cells' weighted mean.", "check_against_measurements": {"summary": "Against published spectra of 18 monolayers on clean conductors (such as those of Bruix et al.), hole barriers were 0.20 eV off (root mean square, and 0.64 at worst), and the change from one channel to another 0.13 eV off, while three monolayer transistors' electron barriers (Xing et al. and Liu et al.) were 0.16 to 0.63 eV under the calculated ones. The change from one contact to another is much less sure: in those spectra it was 0.23 eV off, no better than predicting no change (0.20), and in devices, mostly of thicker flakes that were calculated as one sheet, it was 0.34 eV off against 0.42, a gain that rests on one laboratory's series, with only 5 of 14 large calculated changes measured at half their size or more. One more measured contact gave no result, as its relaxation didn't settle. A later comparison, with one spectrum each of MoSSe, WSSe, PtTe₂, phosphorene, arsenene and PbI₂ (such as that of Sakano et al.), was worse: their hole barriers were 0.38 eV off (0.73 for phosphorene), and a change of channel 0.41 eV, against 0.73 for predicting none. Beyond those, only the dichalcogenides of Mo and W, PtSe₂, InSe and GaSe were compared. The other properties, the metallic compounds and most of the other contacts weren't.", "properties": {"electron barrier": {"bar": "missed, with an error of 0.23 eV in a change of contact in spectra, against 0.20 for predicting no change, though it met the bar in devices and, over all the spectra, for a change of channel", "least_change_taken_as_resolved": "0.45 eV"}, "hole barrier": {"bar": "missed, with an error of 0.23 eV in a change of contact in spectra, against 0.20 for predicting no change, though it met the bar in devices and, over all the spectra, for a change of channel", "least_change_taken_as_resolved": "0.45 eV"}}, "failed": {"a barrier's change between two contacts, against spectra": "an error in a change of 0.23 eV, against a bar of 0.40 and 0.20 for predicting no change, though it beat that against devices"}}, "limits": "This is an ideal, clean and static contact to an undoped sheet, unlike a metal that is evaporated straight onto one. The free sheet's edges are moved rigidly, which leaves out the contact's screening of the gap and the mixing of their states. Barriers read from transistors can be far lower. Only pure Fe, Co and Ni have spin, and no charge density wave is looked for, though a contact's free top layer can relax into one. The sheet can shift one thin slab's work function by up to about 0.3 eV.", "definitions": "The electron barrier is the sheet's conduction edge less the Fermi level, and the hole barrier the Fermi level less its valence edge. The spacing is between the two facing planes of atoms. The work of separation parts the two without letting either relax.", "free_sheet": {"structure": "black phosphorus", "lattice_A": [3.287, 4.587], "ionisation_energy_eV": 5.432, "electron_affinity_eV": 3.915}, "values": {"electron_barrier_eV": 0.84, "hole_barrier_eV": 0.678, "work_function_of_slab_underside_eV": 4.821, "vacuum_level_change_on_adding_sheet_eV": -0.041, "rigid_work_of_separation_J_per_m2": 0.307, "spacing_between_outer_planes_A": 3.324}, "cells": [{"contact_thickness": "2 layers", "contact_strains": [0.0364, -0.0358], "area_A2": 75.37, "weight": 1, "values": {"electron_barrier_eV": 0.84, "hole_barrier_eV": 0.678, "work_function_of_slab_underside_eV": 4.821, "vacuum_level_change_on_adding_sheet_eV": -0.041, "rigid_work_of_separation_J_per_m2": 0.307, "spacing_between_outer_planes_A": 3.324}, "largest_force_eV_per_A": 0.004, "structure_from_learned_potential": {"cell_A": [[-6.573, 4.587, 0.0], [-3.287, -9.173, 0.0], [0.0, 0.0, 33.951]], "symbols": ["P", "P", "P", "P", "P", "P", "P", "P", "P", "P", "P", "P", "P", "P", "P", "P", "P", "P", "P", "P", "S", "S", "S", "S", "S", "S", "Zr", "Zr", "Zr", "Zr", "Zr", "Zr", "Si", "Si", "Si", "Si", "Si", "Si", "Si", "Si", "Si", "Si", "Si", "Si", "Zr", "Zr", "Zr", "Zr", "Zr", "Zr", "S", "S", "S", "S", "S", "S", "S", "S", "S", "S", "S", "S", "Zr", "Zr", "Zr", "Zr", "Zr", "Zr", "Si", "Si", "Si", "Si", "Si", "Si", "Si", "Si", "Si", "Si", "Si", "Si", "Zr", "Zr", "Zr", "Zr", "Zr", "Zr", "S", "S", "S", "S", "S", "S"], "positions_A": [[-12.347, -4.583, 26.92], [-10.711, -3.11, 26.948], [-10.706, -2.277, 24.874], [-12.344, -0.803, 24.874], [-12.341, 0.034, 26.948], [-10.704, 1.505, 26.908], [-10.695, 2.3, 24.813], [-12.353, 3.753, 24.78], [-9.058, -4.563, 26.951], [-7.418, -3.097, 26.938], [-7.437, -2.288, 24.851], [-9.069, -0.814, 24.873], [-9.058, 0.047, 26.935], [-7.407, 1.492, 26.855], [-7.41, 2.344, 24.78], [-9.066, 3.799, 24.824], [-5.784, 0.016, 26.859], [-4.134, 1.461, 26.932], [-4.123, 2.323, 24.87], [-5.754, 3.798, 24.865], [-0.007, 0.002, 21.393], [-4.933, 1.529, 21.393], [-3.287, -1.531, 21.388], [-1.642, -4.591, 21.394], [-6.567, -3.064, 21.394], [-4.93, -6.118, 21.393], [-0.816, -2.296, 20.432], [-5.755, -0.765, 20.432], [-4.109, -3.824, 20.427], [-9.035, -2.295, 20.426], [-7.396, -5.352, 20.426], [-2.463, 0.763, 20.426], [-5.753, 3.057, 18.27], [-4.11, -0.001, 18.272], [-2.466, -3.059, 18.272], [-7.396, -1.53, 18.27], [-5.752, -4.587, 18.27], [-4.11, -7.645, 18.27], [-1.645, -0.767, 18.254], [-6.576, 0.763, 18.254], [-4.933, -2.294, 18.255], [-3.289, -5.353, 18.254], [-8.219, -3.824, 18.253], [-3.29, 2.292, 18.254], [0.0, 0.0, 16.091], [-4.93, 1.529, 16.091], [-3.287, -1.529, 16.091], [-1.643, -4.586, 16.091], [-6.573, -3.058, 16.091], [-4.93, -6.115, 16.091], [-0.822, -2.293, 15.194], [-5.752, -0.764, 15.194], [-4.108, -3.822, 15.194], [-9.038, -2.293, 15.194], [-7.395, -5.351, 15.194], [-2.465, 0.764, 15.194], [0.0, 0.0, 13.207], [-4.93, 1.529, 13.207], [-3.287, -1.529, 13.207], [-1.643, -4.586, 13.207], [-6.573, -3.058, 13.207], [-4.93, -6.115, 13.207], [-0.822, -2.293, 12.31], [-5.752, -0.764, 12.31], [-4.108, -3.822, 12.31], [-9.038, -2.293, 12.31], [-7.395, -5.351, 12.31], [-2.465, 0.764, 12.31], [-5.752, 3.058, 10.136], [-4.108, 0.0, 10.136], [-2.465, -3.058, 10.136], [-7.395, -1.529, 10.136], [-5.752, -4.586, 10.136], [-4.108, -7.644, 10.136], [-1.643, -0.764, 10.136], [-6.573, 0.764, 10.136], [-4.93, -2.293, 10.136], [-3.287, -5.351, 10.136], [-8.217, -3.822, 10.136], [-3.287, 2.293, 10.136], [0.0, 0.0, 7.966], [-4.93, 1.529, 7.966], [-3.287, -1.529, 7.966], [-1.643, -4.586, 7.966], [-6.573, -3.058, 7.966], [-4.93, -6.115, 7.966], [-0.822, -2.293, 7.0], [-5.752, -0.764, 7.0], [-4.108, -3.822, 7.0], [-9.038, -2.293, 7.0], [-7.395, -5.351, 7.0], [-2.465, 0.764, 7.0]]}, "structure_after_dft": {"cell_A": [[-6.573, 4.587, 0.0], [-3.287, -9.173, 0.0], [0.0, 0.0, 33.951]], "symbols": ["P", "P", "P", "P", "P", "P", "P", "P", "P", "P", "P", "P", "P", "P", "P", "P", "P", "P", "P", "P", "S", "S", "S", "S", "S", "S", "Zr", "Zr", "Zr", "Zr", "Zr", "Zr", "Si", "Si", "Si", "Si", "Si", "Si", "Si", "Si", "Si", "Si", "Si", "Si", "Zr", "Zr", "Zr", "Zr", "Zr", "Zr", "S", "S", "S", "S", "S", "S", "S", "S", "S", "S", "S", "S", "Zr", "Zr", "Zr", "Zr", "Zr", "Zr", "Si", "Si", "Si", "Si", "Si", "Si", "Si", "Si", "Si", "Si", "Si", "Si", "Zr", "Zr", "Zr", "Zr", "Zr", "Zr", "S", "S", "S", "S", "S", "S"], "positions_A": [[-12.342, -4.597, 26.834], [-10.708, -3.11, 26.866], [-10.703, -2.279, 24.777], [-12.337, -0.789, 24.776], [-12.33, 0.044, 26.864], [-10.697, 1.531, 26.832], [-10.689, 2.296, 24.716], [-12.351, 3.76, 24.673], [-9.052, -4.567, 26.863], [-7.414, -3.085, 26.862], [-7.442, -2.284, 24.758], [-9.071, -0.8, 24.777], [-9.055, 0.054, 26.851], [-7.399, 1.503, 26.766], [-7.401, 2.348, 24.674], [-9.063, 3.812, 24.717], [-5.78, 0.016, 26.766], [-4.124, 1.465, 26.854], [-4.108, 2.319, 24.78], [-5.737, 3.804, 24.761], [-0.014, 0.007, 21.422], [-4.937, 1.534, 21.418], [-3.287, -1.529, 21.405], [-1.637, -4.592, 21.418], [-6.56, -3.065, 21.422], [-4.93, -6.116, 21.417], [-0.82, -2.295, 20.45], [-5.754, -0.763, 20.45], [-4.109, -3.824, 20.443], [-9.037, -2.296, 20.441], [-7.396, -5.349, 20.441], [-2.465, 0.766, 20.443], [-5.753, 3.058, 18.289], [-4.11, 0.0, 18.289], [-2.464, -3.058, 18.289], [-7.394, -1.53, 18.289], [-5.751, -4.587, 18.288], [-4.109, -7.644, 18.288], [-1.642, -0.765, 18.274], [-6.573, 0.764, 18.275], [-4.931, -2.293, 18.274], [-3.286, -5.351, 18.273], [-8.217, -3.822, 18.274], [-3.287, 2.293, 18.274], [0.0, 0.0, 16.096], [-4.93, 1.529, 16.096], [-3.287, -1.529, 16.096], [-1.643, -4.586, 16.096], [-6.573, -3.058, 16.096], [-4.93, -6.115, 16.096], [-0.822, -2.293, 15.215], [-5.752, -0.764, 15.215], [-4.108, -3.822, 15.215], [-9.038, -2.293, 15.215], [-7.395, -5.351, 15.215], [-2.465, 0.764, 15.215], [0.0, 0.0, 13.243], [-4.93, 1.529, 13.243], [-3.287, -1.529, 13.243], [-1.643, -4.586, 13.243], [-6.573, -3.058, 13.243], [-4.93, -6.115, 13.243], [-0.822, -2.293, 12.363], [-5.752, -0.764, 12.363], [-4.108, -3.822, 12.363], [-9.038, -2.293, 12.363], [-7.395, -5.351, 12.363], [-2.465, 0.764, 12.363], [-5.752, 3.058, 10.176], [-4.108, 0.0, 10.176], [-2.465, -3.058, 10.176], [-7.395, -1.529, 10.176], [-5.752, -4.586, 10.176], [-4.108, -7.644, 10.176], [-1.643, -0.764, 10.176], [-6.573, 0.764, 10.176], [-4.93, -2.293, 10.176], [-3.287, -5.351, 10.176], [-8.217, -3.822, 10.176], [-3.287, 2.293, 10.176], [0.0, 0.0, 8.012], [-4.93, 1.529, 8.012], [-3.287, -1.529, 8.012], [-1.643, -4.586, 8.012], [-6.573, -3.058, 8.012], [-4.93, -6.115, 8.012], [-0.822, -2.293, 7.029], [-5.752, -0.764, 7.029], [-4.108, -3.822, 7.029], [-9.038, -2.293, 7.029], [-7.395, -5.351, 7.029], [-2.465, 0.764, 7.029]]}}], "run_times": ["starting structure from the learned potential PET-MAD (92 atoms): 39 s on 16 vCPUs (AMD EPYC).", "r²SCAN+rVV10 relaxation in our DFT code (92 atoms): 296 s on 16 vCPUs (AMD EPYC).", "r²SCAN+rVV10 single point in our DFT code (92 atoms): 135 s on 60 vCPUs (AMD EPYC).", "r²SCAN+rVV10 single points on the whole and its two parts in our DFT code (92 atoms): 146 s on 16 vCPUs (AMD EPYC)."]}